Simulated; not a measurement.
{"formula": "RuB", "space_group": "I4_1md", "property": "orbital make-up of the electronic states", "method": {"name": "r²SCAN, with Löwdin's projections of the states", "program": "our DFT code", "known_error": "In our tests on 61 crystals, our DFT code and VASP agreed within 0.05 eV on a centre and 1 point on a share nine times in ten, but another choice of orbitals often changes a share by 10 to 60% of itself, and typically moves a centre by 0.1 eV, or by 0.3 for an early metal's d and 0.7 for a metal's p."}, "notes": ["Our DFT code projects the states on free atoms' orbitals, made orthogonal by Löwdin's method, and our own script averages over energy, so counts and shares are approximate.", "A shell's centre is the mean energy of the middle 80% of its filled states, over all its element's atoms, and its marks are the means around their 10% and 90% points. Its count includes its share of the bonds, so a formally empty shell has one too.", "Energies are from the Fermi level, and states are counted down to −12 eV, or −17 for B 2p. A shell may have gaps between its marks, so its centre is a mean and needn't be a level. Weight in a distant band can pull a mark far out, and the centre too.", "Densities of states are of both spins, and are converged to about 5%, except beside narrow peaks and in dips. Those at the Fermi level are averaged over about 0.1 eV, so beside a steep edge they take in its tail.", "The rest of the states lies in shells that aren't named, such as most elements' outer s, or in no orbital, as between the atoms. Most metals' empty p shells aren't projected on, so their neighbours' counts and shares take in part of that weight."], "structure": {"cell": {"a": 2.835, "c": 10.075}, "sites": [["Ru", "4a", 0, 0, 0], ["B", "4a", 0, 0, 0.418]], "relaxed_in": "r²SCAN", "starting_structure": "a calculated one from the Alexandria database"}, "values": {"filled_shells": {"Ru 4d": {"electrons_per_atom": 7.1, "centre_eV": -3.48, "lower_mark_eV": -7.1, "upper_mark_eV": -0.8}, "B 2p": {"electrons_per_atom": 2.2, "centre_eV": -4.18, "lower_mark_eV": -7.4, "upper_mark_eV": -1.6}}, "states_at_the_fermi_level_per_eV_per_atom": 0.61, "mean_states_per_eV_per_atom_in_ranges_from_the_fermi_level": {"−1.5 to 0 eV": 0.47, "−0.3 to 0 eV": 0.62, "0 to 0.3 eV": 0.55, "0 to 1.5 eV": 0.3}, "shares_at_the_fermi_level_percent": {"Ru 4d": 87, "B 2p": 10, "the rest": 3}, "states_at_the_fermi_level_per_eV_per_atom_of_its_element": {"Ru 4d": 1.07, "B 2p": 0.12}}, "ground_state": {"method": "r²SCAN", "program": "our DFT code", "energy_above_hull_meV_per_atom": 80, "magnetic_order": "none"}, "notes_on_the_results": {"notes": ["Within 1.5 eV of the Fermi level the density of states, per eV and atom and averaged over about 0.1 eV, is highest (0.69) at −0.30 eV. It stays above half of that from −1.03 to +0.28 eV. Within 1.5 eV of the Fermi level it is lowest (0.21) at the upper end of that range.", "The remaining notes are on the crystal's structure and ground state.", "The crystal lies 80 meV per atom above another structure of this formula, one built by analogy with a form of OsB, in space group P-6m2."]}, "run_times": {"this_property": ["Our DFT code, r²SCAN single point with density of states (4 atoms, 13×13×13 k-mesh, 24×24×24 k-mesh for the density of states): 36 s on 4 vCPUs (AMD EPYC)."]}}